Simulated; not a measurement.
{"formula": "Ba2CuAs2", "space_group": "C2/m", "property": "band gap", "method": {"name": "HSE06, without phonons or spin–orbit coupling, but for the values that name the coupling", "program": "dft", "known_error": "In our tests on 80 compounds of Cu or Ag, HSE06 missed the measured gap by 0.35 eV on average, and was usually too narrow."}, "notes": ["The change that spin–orbit coupling makes to the gap is from HSE06 made self-consistent with it.", "Coordinates of k are in the reciprocal axes of the conventional cell."], "caution": "The crystal's structure or ground state is in some doubt; see the notes after the results.", "structure": {"cell": {"a": 11.819, "b": 4.368, "c": 11.341, "beta": 108.45}, "sites": [["Ba", "4i", 0.0867, 0, 0.407], ["Ba", "4i", 0.3044, 0, 0.8564], ["Cu", "4i", 0.4252, 0, 0.1747], ["As", "4i", 0.0421, 0, 0.909], ["As", "4i", 0.3508, 0, 0.3499]], "relaxed_in": "r²SCAN+rVV10", "starting_structure": "a calculated one from the Alexandria database"}, "values": {"band_gap_eV": 0.38, "gap_type": "direct", "valence_top_at": "zone-boundary point k = (1, 0, 0)", "conduction_bottom_at": "zone-boundary point k = (1, 0, 0)", "least_direct_gap_eV": 0.38, "band_gap_with_spin_orbit_eV": 0.38, "least_direct_gap_with_spin_orbit_eV": 0.38}, "ground_state": {"method": "r²SCAN+rVV10", "program": "dft", "energy_above_hull_meV_per_atom": 28, "band_gap_eV": 0.0, "magnetic_order": "none"}, "notes_on_the_results": {"notes": ["The remaining notes are on the crystal's structure and ground state.", "The ground state's bands, in r²SCAN+rVV10, touch or overlap only slightly, and that functional can close a real gap."]}, "run_times": {"this_property": ["HSE06 single point with band energies, 9 runs (10 atoms): from 15 s (25 k-points, bands at 5 k-points) to 29 s (36 k-points, bands at 3 k-points) on 16 vCPUs (AMD EPYC), summing to 3.6 min.", "r²SCAN+SOC single point with band energies (10 atoms, 120 k-points, with a search for the band edges over many further k-points): 30 s on 16 vCPUs (AMD EPYC).", "HSE06+SOC single point (10 atoms, 36 k-points): 96 s on 16 vCPUs (AMD EPYC).", "HSE06+SOC single point with band energies, 2 runs (10 atoms, 36 k-points, bands at 5 k-points): 2.0 to 2.4 min each on 32 vCPUs (AMD EPYC).", "r²SCAN single point (10 atoms, 36 k-points): 9 s on 4 vCPUs (AMD EPYC).", "r²SCAN single point (10 atoms, 400 k-points): 15 s on 16 vCPUs (AMD EPYC).", "r²SCAN single point with band energies (10 atoms, 180 k-points, bands at 236 k-points): 23 s on 16 vCPUs (AMD EPYC).", "r²SCAN single point with band energies, 2 runs (10 atoms, 180 k-points): 22 s (bands at 5 k-points) and 23 s (bands at 6 k-points) on 4 vCPUs (AMD EPYC).", "Together these used 4.1 vCPU-hours."]}}